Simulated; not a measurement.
{"formula": "Sc4SnGe2", "space_group": "I-42d", "property": "optical response and colour of a metal", "method": {"name": "r²SCAN", "program": "dft", "known_error": "In our tests on 21 metals, its reflectance near 633 nm missed the measured one by 4 percentage points in the median, but by 19 to 28 in copper, TiN and AuAl₂, and in an earlier test by 38 in VN."}, "notes": ["The spectrum is that of independent particles, without local fields or spin–orbit coupling. The free electrons' damping isn't calculated, but taken as 0.1 eV. The transitions between bands are smeared by 0.1 eV, and their lifetimes, which would smooth peaks and dips, are left out.", "A reflectance is a flat surface's at normal incidence, and the colour is that of its mirror reflection in daylight. They and ε are means over polarisations. The film is free-standing and has that mean ε, and the sunlight is AM1.5G. The sphere is far smaller than the wavelength, and a value for a range is a mean over photon energy."], "caution": "Some of these results are doubtful; see the notes after them.", "values": {"unscreened_plasma_energy_of_free_electrons_eV": null, "polarisation_of_plasmon_and_onset": "none, as they are those of the mean ε", "lowest_plasmon_eV": null, "interband_onset_eV": null, "reflectance_percent": {"450 nm": 46, "550 nm": 48, "633 nm": 50, "650 nm": 49}, "permittivity_at_633_nm": {"ε1": 4.6, "ε2": 20}, "interband_ε2": {"0.5 eV": 23, "0.75 eV": 31, "1 eV": 40, "1.25 eV": 27, "1.5 eV": 25, "2 eV": 20, "3 eV": 13, "5 eV": 9.0}, "colour_CIELAB": {"L*": 75, "a*": 1, "b*": 3, "C*": 3}, "sunlight_absorbed_by_an_opaque_piece_percent": 48, "daylight_through_a_10_nm_film_percent": 27, "width_of_hyperbolic_range_eV": 0.0, "absorption_of_a_small_sphere_in_water_um2_per_um3": {"400 to 700 nm": 15, "700 to 1350 nm": 4.8}, "mean_interband_ε2_from_800_to_2500_nm": 30}, "structure": {"cell": {"a": 8.465, "c": 8.351}, "sites": [["Sc", "16e", 0.0709, 0.1745, 0.3133], ["Sn", "4a", 0, 0, 0], ["Ge", "8d", 0.3706, 0.25, 0.125]], "relaxed_in": "r²SCAN", "starting_structure": "a calculated one from the Alexandria database"}, "ground_state": {"method": "r²SCAN", "program": "dft", "energy_above_hull_meV_per_atom": 29, "magnetic_order": "none"}, "notes_on_the_results": {"notes": ["In this method it is a semimetal, whose few free carriers depend on how the Fermi level is smeared. Their plasma energy comes out about 1.0 eV (0.9 across c and 1.1 along c), which is too rough to count as a value, and the plasmon gets none either.", "Up to 8 eV, the mean ε₂ of the transitions between bands has local peaks of 40 at 1.0 eV and 11 at 5.4 eV. It is already over 1 at 0.3 eV, the lowest energy that is looked at, so no onset is given.", "The absorption of a small sphere of it in water has no strong, clear peak between 0.5 and 5 eV, but rises to 45 μm² per μm³ by 5 eV. The sphere's plasmon needs ε₁ near −3.5 and a small ε₂.", "From 3.66 eV to 4.22 eV, ε₁ is negative for one polarisation and positive for another, and that is the widest of several such stretches. But to count as hyperbolic it has to be larger in size than ε₂ in both, and no such range is 0.05 eV wide. Within that stretch it comes nearest at 3.81 eV, where ε is −1.1 + 11i across c and 1.1 + 11i along c."]}, "run_times": {"this_property": ["r²SCAN single point with independent-particle optics (14 atoms, 192 k-points, 211 bands, k·p interpolation between the k-points): 2.8 min on 4 vCPUs (AMD EPYC)."]}}